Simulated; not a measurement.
{"material": "Pm-3m FeRh(110) on Pm-3m YbHg(110)", "family": "joints between two conductors", "design": {"substrate": "YbHg", "film": "FeRh", "fit": 1}, "method": "Our DFT code. r²SCAN+rVV10 with PAW at 480 eV and a dipole correction, on two stoichiometric slabs that meet at one interface, in vacuum. Each slab is about 12 Å thick. The learned potential PET-MAD, with D3, thins the strained film, relaxes each slab's far face, and searches the placings of a few stored endings. It moves a magnetic metal, and some other magnets, only as a whole, and those thin as a usual metal does. For up to three pairs of endings, DFT then relaxes up to 6 Å on each side of the interface, with the rest of the film rigid, and the same atoms of each slab alone. The values are those of the pair with the highest work of separation less the cost of its two cuts, which is the potential's less what the bare slabs gain in DFT. The crystals were relaxed once beforehand in VASP's r²SCAN+rVV10, and PET-MAD ranked their faces.", "check_against_measurements": {"summary": "The works were compared with published values for 30 pairs. The 6 pairs of solid elements, whose values rest on estimated surface energies, were 0.27 J/m² off (root mean square), but the 24 of a metal on a carbide, nitride or boride, mostly measured as liquid drops and then raised by 28% (the median by which the solid metals' calculated surface energies exceed their liquids' measured surface tensions), were 1.3 J/m² too high on average, and their differences hardly beat predicting none (1.15 against 1.26 J/m²). The work functions of 41 faces, nearly all of elements, were 0.31 eV off, and 0.11 eV too low on average. Works between other compounds, and the distance, are unchecked. About a fifth of the library was added after this comparison: most of its magnets, ordered alloys and semimetals, every crystal of over 24 atoms, and those with Pr, Nd or a noble gas.", "properties": {"work of separation": {"bar": "missed, with an error in a change of 1.18 J/m², against a bar of 0.45 and 1.44 for predicting no change", "least_change_taken_as_resolved": "1.45 J/m²"}, "contact potential": {"bar": "missed, with an error in a change of 0.41 eV, against a bar of 0.30 and 0.82 for predicting no change", "least_change_taken_as_resolved": "0.45 eV"}}}, "no_result": "The electrons did not reach self-consistency.", "run_times": ["structure search with the learned potential PET-MAD and D3 (56 atoms): 68 s on 16 vCPUs (AMD EPYC).", "a step, with no result: 5,085 s on 16 vCPUs (AMD EPYC).", "r²SCAN+rVV10 relaxation of a slab in our DFT code (36 atoms): 113 s on 16 vCPUs (AMD EPYC).", "r²SCAN+rVV10 single point of a slab in our DFT code (36 atoms): 69 s on 16 vCPUs (AMD EPYC).", "r²SCAN+rVV10 relaxation of a slab in our DFT code (20 atoms): 418 s on 16 vCPUs (AMD EPYC).", "r²SCAN+rVV10 single point of a slab in our DFT code (20 atoms): 119 s on 16 vCPUs (AMD EPYC)."]}